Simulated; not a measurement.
{"title": "H(g) + H* → H₂(g), at a surface P atom on H-covered GaP(001)-2×2", "sort": "abstraction by a radical", "process": "epitaxy on GaP from the vapour, or its doping, pretreatment or contamination", "equation": "H(g) + H* → H₂(g)", "surface": "H-covered GaP(001)-2×2: rows of P dimers. One atom of each dimer bears H. The site is a surface P atom. In the equation, * marks a group on the surface.", "molecules": ["atomic hydrogen"], "series": [{"series": "abstraction by a radical, as the crystal changes (reaction: H(g) + H* → H₂(g); face: (001)-2×2; cover of the other sites: H; at a surface P atom)", "what_changes": "the crystal", "here": "GaP"}, {"series": "abstraction by a radical, as the reaction changes (crystal: GaP; face: (001)-2×2; cover of the other sites: H; at a surface P atom)", "what_changes": "the reaction", "here": "H(g) + H* → H₂(g)"}], "method": {"slab": "The slab has 7 atomic layers, and was built at the bulk's r²SCAN+rVV10 lattice constants. Its lowest two layers are held, as is the underside's ending of H on three dangling bonds in four. The top's reconstruction and cover were chosen, and weren't tested against others. For this record DFT relaxed all but the 28 held atoms of the slab's 72 (Ga₂₄P₃₂H₁₆), in a periodic cell of 10.87 by 10.87 Å at 90° (1.18 nm²) that is 25 Å high.", "dft": "Plane-wave PAW DFT in our DFT code, with a cutoff of 510 eV (around which the plane waves fade out), a 2×2 mesh of k-points shifted from Γ by 0.5 and 0.5 of a step, Gaussian smearing of 0.02 eV and a dipole correction. Each gas is one molecule in a box, at the same cutoff. Structures were converged on r²SCAN+rVV10's own forces, to 0.03 eV/Å unless a doubt says otherwise, by our optimiser, in which a learned potential only chooses the next point. Each energy is then a single point with a search for lower electronic states, magnetic ones included. The values in HSE06-D3(BJ), rev-vdW-DF2 and RPBE are such single points on r²SCAN+rVV10's structures, and not those methods' own minima or saddles. RPBE has no dispersion term, so can put a state that dispersion binds, as it does a large adsorbed molecule, far too high.", "search": "Paths were searched with the potential PET-MAD (PET-MAD-S 1.6, learned from r²SCAN without spin), with D3(BJ) added. From 1 choice of reacting atoms it relaxed 240 poses with the bonds half made, tried to climb from 20 of them to saddles, and drove the bonds from 30 other starts, and found 30 paths, repeats included. One of the lowest paths was then tried in DFT. A path, or another reaction altogether, may exist.", "zero_point_terms": "They are harmonic, from the vibrations of 6 atoms at and around the reacting bonds, with all the others held. Each is for r²SCAN+rVV10's own states, and needn't suit a method whose value is between others.", "warnings": "The optimiser's points go through the program's interface for dynamics, which can warn of a trajectory's energy whenever the search jumps to an unrelated structure. A real change of electronic state at a given structure shows against its single point, and is then listed as a doubt."}, "known_errors": ["This sort of step missed our check against measurements. Against 3 measured activation energies for an H atom to take hydrogen from silicon or diamond, with zero-point terms added and the lowest of our mechanisms for each, r²SCAN+rVV10 was off by 0.15 eV on average (131% of their mean size), and too low in each. Most of that error is diamond's, as silicon has almost no barrier.", "In 94 random steps of this kind, a second search with two to four times the tries found a path more than 0.1 eV lower, or one with no barrier, in 6, where barriers averaged 1.0 eV. Six slower ones hadn't ended, and neither search can find a mechanism that wasn't among its routes.", "On our structures, mostly of non-metals, VASP's single points repeated 133 of r²SCAN+rVV10's barriers to 0.008 eV on average (1% of their mean size), and 159 reaction energies to 0.012 eV (1%). A finer k-mesh moved such values by under 0.01 eV on average (under 1%), and by 0.17 eV at most.", "Energies are electronic ones, extrapolated to no smearing, with no zero-point, thermal or entropy terms and no spin–orbit coupling. They hold for this slab and coverage, and the slab's size wasn't varied for this case."], "reacting_bonds": {"where_the_product's_search_began": "the radical bonds to the H atom", "bonds_to_form": ["H73–H71"], "bonds_to_break": ["P4–H71"]}, "outcome": "No path for this step was found, so the barrier is unknown. One search ended thus: “It reacted in another way first.” The product is the lowest that a separate search with the potential found, relaxed by DFT.", "values": [{"quantity": "barrier", "definition": "No path was found.", "eV": null}, {"quantity": "reaction energy", "definition": "The energy of the products apart less that of the reactants apart. It's negative where the step releases energy.", "eV": {"r²SCAN+rVV10": -1.26, "HSE06-D3(BJ)": -1.06, "rev-vdW-DF2": -1.41, "RPBE": -1.32}, "agreement": "The slab's 3 methods with dispersion agree on the sign, and span 0.35 eV, or 28% of r²SCAN+rVV10's value. RPBE, without dispersion, has the same sign as r²SCAN+rVV10.", "zero_point_term_to_add_eV": {"r²SCAN+rVV10": 0.04}}], "states": {"about": "All of these are r²SCAN+rVV10's, unless a key names another method. An atom's number is its place in the cell, and a bonded neighbour is any atom within about 1.3 times the sum of the covalent radii, which at a saddle can be a mere contact. Stiff vibrations are the harmonic ones above 1300 cm⁻¹, of the atoms around the reacting bonds alone. Bader's charges are left out where their basins were doubtful, and on a slab with covalent bonds between like atoms, where their signs can mislead. Löwdin's are on another scale, and are too positive by the electrons that their orbitals miss, as their mean shows. Atoms' moments are Hirshfeld's. A slab's gap and edges are those of the whole thin slab at its k-points, surface states and underside included, so they aren't the material's own. Those points omit Γ, so they can overstate even the slab's gap, and serve only to compare states. Where a molecule has no bound empty level, its LUMO is a state of its box. The dipole is the whole cell's, and is positive where its positive end is on top.", "in_order": [{"state": "the surface before the step", "is": "a minimum", "lengths_Å": {"P4–H71": 1.41}, "stiff_vibrations_per_cm": [2400], "bonded_neighbours_Å": {"P4": "H71 1.41, P5 2.24, Ga14 2.42, Ga12 2.42", "H71": "P4 1.41"}, "loewdin_charges_e": {"P4": 0.18, "H71": 0.06, "mean of all atoms": 0.03}, "gap_eV": {"r²SCAN+rVV10": 1.9, "HSE06-D3(BJ)": 2.47}, "band_edges_from_the_vacuum_eV": {"r²SCAN+rVV10": {"highest_filled": -5.06, "lowest_empty": -3.16}, "HSE06-D3(BJ)": {"highest_filled": -5.36, "lowest_empty": -2.89}}, "dipole_e_Å": -0.25}, {"state": "the arriving gas", "is": "an atom of H", "bonded_neighbours_Å": {"H73": "none"}, "loewdin_charges_e": {"H73": 0.0, "mean of all atoms": 0.0}, "moments_muB": {"molecule": 1.0, "H73": 1.0}}, {"state": "the surface after the step", "is": "a minimum", "bonded_neighbours_Å": {"P4": "P5 2.16, Ga14 2.40, Ga12 2.40"}, "loewdin_charges_e": {"P4": 0.06, "mean of all atoms": 0.03}, "moments_muB": {"cell": 1.0, "P4": 0.48, "P5": 0.17}, "gap_eV": {"r²SCAN+rVV10": 0.58, "HSE06-D3(BJ)": 1.06}, "band_edges_from_the_vacuum_eV": {"r²SCAN+rVV10": {"highest_filled": -5.17, "lowest_empty": -4.6}, "HSE06-D3(BJ)": {"highest_filled": -5.45, "lowest_empty": -4.39}}, "dipole_e_Å": -0.33}, {"state": "the leaving gas", "is": "a molecule of H₂", "lengths_Å": {"H73–H71": 0.74}, "stiff_vibrations_per_cm": [4429], "bonded_neighbours_Å": {"H71": "H73 0.74", "H73": "H71 0.74"}, "loewdin_charges_e": {"H71": 0.04, "H73": 0.04, "mean of all atoms": 0.04}, "homo_lumo_gap_eV": {"r²SCAN+rVV10": 10.91, "HSE06-D3(BJ)": 11.49}}]}, "structures": {"about": "Positions in Å of the reacting groups and the atoms that hold them, with the vacuum along +z. The slab is periodic in its plane, so two bonded atoms may be printed a cell apart. The minima and saddles are r²SCAN+rVV10's.", "the surface before the step": "P4 6.21 4.75 14.85; P5 4.64 6.32 15.16; Ga12 5.27 2.82 13.73; Ga14 8.13 5.70 13.72; H71 6.55 4.43 16.18", "the surface after the step": "P4 6.22 4.74 14.85; P5 4.70 6.26 15.05; Ga12 5.27 2.83 13.75; Ga14 8.12 5.69 13.75"}, "run_times": ["relaxations with the learned potential PET-MAD and D3(BJ) (72 atoms): 20 s on 8 vCPUs (AMD EPYC).", "search for the step's paths with the learned potential PET-MAD and D3(BJ), 2 runs (73 atoms): 714 to 928 s each on 16 vCPUs (AMD EPYC).", "r²SCAN+rVV10 relaxation in our DFT code, with the learned potential PET-MAD choosing the steps, 4 runs (71 to 73 atoms): 37 to 342 s each on 16 vCPUs (AMD EPYC).", "r²SCAN+rVV10 single point in our DFT code, with a search for lower electronic states, 4 runs (71 to 73 atoms): 83 to 332 s each on 16 vCPUs (AMD EPYC, Intel Xeon).", "r²SCAN+rVV10 relaxation of a molecule in our DFT code, with the learned potential PET-MAD choosing the steps, 3 runs (1 to 2 atoms): 20 to 49 s each on 8 vCPUs (AMD EPYC, Intel Xeon).", "r²SCAN+rVV10 single point of a molecule in our DFT code, with a search for lower electronic states, 3 runs (1 to 2 atoms): 34 to 107 s each on 8 vCPUs (AMD EPYC, Intel Xeon).", "r²SCAN+rVV10 search for saddles and their ends in our DFT code, with the learned potential PET-MAD choosing the steps, 3 runs (73 atoms): 1,067 to 5,667 s each on 16 vCPUs (AMD EPYC, Intel Xeon).", "search for the lowest product with the learned potential PET-MAD and D3(BJ), 2 runs (73 atoms): 51 to 67 s each on 16 vCPUs (AMD EPYC).", "rev-vdW-DF2 single point of a molecule in our DFT code, with a search for lower electronic states, 3 runs (1 to 2 atoms): 8 to 68 s each on 8 vCPUs (AMD EPYC, Intel Xeon).", "RPBE single point of a molecule in our DFT code, with a search for lower electronic states, 3 runs (1 to 2 atoms): 5 to 14 s each on 8 vCPUs (AMD EPYC, Intel Xeon).", "HSE06-D3(BJ) single point of a molecule in our DFT code, with a search for lower electronic states, 3 runs (1 to 2 atoms): 8 to 72 s each on 8 vCPUs (AMD EPYC, Intel Xeon).", "rev-vdW-DF2 single point in our DFT code, with a search for lower electronic states, 4 runs (71 to 73 atoms): 70 to 187 s each on 16 vCPUs (AMD EPYC, Intel Xeon).", "RPBE single point in our DFT code, with a search for lower electronic states, 4 runs (71 to 73 atoms): 63 to 88 s each on 16 vCPUs (AMD EPYC, Intel Xeon).", "HSE06-D3(BJ) single point in our DFT code, with a search for lower electronic states (72 atoms): 729 s on 16 vCPUs (AMD EPYC).", "HSE06-D3(BJ) single point in our DFT code, with a search for lower electronic states, 3 runs (71 to 73 atoms): 19 to 20 s each on one H100.", "r²SCAN+rVV10 force constants by finite differences in our DFT code, 4 runs (71 to 73 atoms): 410 to 3,923 s each on 16 vCPUs (AMD EPYC, Intel Xeon).", "r²SCAN+rVV10 force constants by finite differences in our DFT code, 3 runs (1 to 2 atoms): 20 to 65 s each on 8 vCPUs (AMD EPYC, Intel Xeon)."]}